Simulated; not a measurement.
{"formula": "La2AsN", "space_group": "P2/c", "property": "band gap", "method": {"name": "HSE06, without phonons or spin–orbit coupling, but for the values that name the coupling", "program": "dft", "known_error": "In our tests on 27 semiconductors to which it gave under 1 eV, HSE06 missed the measured gap by 0.2 eV on average."}, "notes": ["HSE06's band edges were sought on its k-mesh, at points where the ground state's bands lie at or near their edges, and where its own levels pointed to a narrower gap. So a place that symmetry doesn't fix is usually taken from those bands, and is only rough.", "Coordinates of k are in the reciprocal axes of the conventional cell."], "caution": "The crystal's structure or ground state is in some doubt; see the notes after the results.", "structure": {"cell": {"a": 6.077, "b": 6.039, "c": 12.405, "beta": 116.65}, "sites": [["La", "4g", 0.0918, 0.224, 0.1009], ["La", "4g", 0.3128, 0.229, 0.8512], ["As", "4g", 0.3849, 0.2695, 0.3751], ["N", "4g", 0.0445, 0.1625, 0.6231]], "relaxed_in": "r²SCAN+rVV10", "starting_structure": "a calculated one from the Alexandria database"}, "values": {"band_gap_eV": 0.74, "gap_type": "indirect, but nearly direct", "valence_top_at": "near k = (0, 0.05, 0)", "conduction_bottom_at": "near k = (0, 0.14, 0)", "least_direct_gap_eV": 0.76, "least_direct_gap_at": "near k = (0, 0.07, 0)", "band_gap_with_spin_orbit_eV": 0.73}, "ground_state": {"method": "r²SCAN+rVV10", "program": "dft", "energy_above_hull_meV_per_atom": 131, "band_gap_eV": 0.55, "magnetic_order": "none"}, "notes_on_the_results": {"notes": ["At their nearest, the two edges' k-points lie 0.10 Å⁻¹ apart.", "The gap with spin–orbit coupling is HSE06's, less the 0.01 eV that the coupling takes from the gap in r²SCAN on this structure.", "The remaining notes are on the crystal's structure and ground state.", "Another structure of this formula, one built by analogy with a form of La₂BiN, in space group P4/nmm, lies 51 meV per atom below the crystal."]}, "run_times": {"this_property": ["HSE06 single point with band energies (16 atoms, 48 k-points, bands at 5 k-points): 54 s on 32 vCPUs (Intel Xeon).", "r²SCAN single point (16 atoms, 24 k-points): 17 s on 4 vCPUs (Intel Xeon).", "r²SCAN single point (16 atoms, 100 k-points): 19 s on 16 vCPUs (Intel Xeon).", "r²SCAN single point with band energies, 2 runs (16 atoms, 60 k-points): 19 s (bands at 115 k-points) and 19 s (bands at 15 k-points) on 16 vCPUs (Intel Xeon).", "r²SCAN single point with band energies (16 atoms, 60 k-points, bands at 10 k-points): 35 s on 4 vCPUs (Intel Xeon).", "r²SCAN+SOC single point with band energies (16 atoms, 48 k-points, with a search for the band edges over many further k-points): 59 s on 16 vCPUs (Intel Xeon).", "Together these used 63 vCPU-minutes.", "Of these, the runs added for a study of the band edges with spin–orbit coupling (methods run: r²SCAN, r²SCAN+SOC) used 34 vCPU-minutes.", "A calculation may also rest on runs that weren't added for it."]}}